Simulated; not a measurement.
{"material": "amorphous SiO₂/largely crystalline HfO₂ with an oxide layer of 75% Ti and 25% Ga", "family": "dipole layers between amorphous silica and largely crystalline hafnia", "design": {"dopant": "Ga", "codopant": "Ti", "share": 75}, "added_cations_1e14_per_cm2": {"Ga": 1.81, "Ti": 5.44}, "method": "Learned potentials made this structure. NEP89 quenched the two films, and PET-MAD relaxed them, and then, with every mass set to 25 u, melted the middle of the stack at 5000 K, held it at 3200 K for 4.5 ps, cooled it to 1400 K in 9 ps and then to 100 K, and relaxed it. r²SCAN at 500 eV (PAW, Γ point, dipole correction) then relaxed it for up to 12 steps, towards 0.12 eV/Å. Atoms tagged 0 stayed where the potentials put them, and those tagged 2 moved as one body. The undoped stacks' and crystalline oxides' values were calculated beforehand in the DFT code, with the same PAW files. A threshold shift is the vacuum step of a blank, which is the same stack with a layer of HfO₂, less this stack's.", "check_against_measurements": "This method missed its check: for six elements, differences between mean shifts were 0.32 V off, where 0.25 was allowed and predicting no change gives 0.44. That supports a large change's direction, and not its size. The other quantities are unchecked. No measured shift was compared for Ga. Measured with Ti alone, in other stacks: about +0.25 V for 1 nm of its oxide (Maeng et al., Applied Physics Letters 96, 082905, 2010).", "limits": "There is no silicon channel, gate metal or fixed charge, and the layer was put at the interface by hand. The potentials have no explicit long-range electrostatics. PET-MAD's energies favour large dipoles more than r²SCAN's do, so it probably exaggerates differences between layers. The slab's free faces can set its gap. The melt's height is fixed by an assumed volume for each oxide, which the added thickness mostly repeats.", "note": "This is one small glass. Its step scatters from glass to glass by 0.6 to 1.2 V, depending on the layer, so only the mean of many is a prediction. A state's shares are as the DFT code divides it among the atoms, and another division would give other shares.", "zero_of_the_shifts": "The blank only adds HfO₂ to HfO₂, which should shift nothing, yet its vacuum step lies 0.26 ± 0.05 V from that of the stack with no layer, for an unknown cause. So the zero of these shifts is unsure by about that much, and those from the blank were mostly more negative than the measured ones.", "threshold_shift_of_all_cells_V": {"mean": 0.003, "standard_error": 0.065, "cells": 126, "mean_from_the_stack_with_no_layer": 0.259}, "r2SCAN": {"vacuum_step_hafnia_less_silica_eV": -0.856, "slab_gap_eV": 2.995, "highest_filled_state_shares": {"O": 0.94, "Si": 0.0, "Hf": 0.06, "Ga": 0.0, "Ti": 0.0}, "lowest_empty_state_shares": {"O": 0.19, "Si": 0.01, "Hf": 0.03, "Ga": 0.0, "Ti": 0.78}, "threshold_shift_V": -0.11, "largest_force_left_eV_per_angstrom": 0.06, "dopants": {"Ga": {"effective_coordination_number": 4.32, "oxygen_bond_angstrom": 1.883, "share_of_its_oxygens_on_Si": 0.33, "share_of_its_oxygens_on_Hf": 0.78}, "Ti": {"effective_coordination_number": 4.17, "oxygen_bond_angstrom": 1.862, "share_of_its_oxygens_on_Si": 0.57, "share_of_its_oxygens_on_Hf": 0.39}}, "Si_O_Si_bridges": 40, "oxygens_on_one_Si": 16, "O_O_bonds": 0}, "HSE06_on_that_structure": {"vacuum_step_hafnia_less_silica_eV": -0.911, "slab_gap_eV": 4.234}, "structure_from_the_learned_potentials": {"cell_angstrom": [10.5, 10.5, 29.0], "elements": "O Si Si Si O O O Si O O O O O O O Si O O Si Si O O Si O O Si O O Si O Si O Si O Si O O O Si O O O O O Si Si O O O Si O O O O Si O O Si O O O O O Si O Si O Si Si Si O O O O Hf O O O Hf Hf O Hf O Hf Hf O O Hf O O O O Hf O O O O Hf Hf O O O Hf O O Hf O O O O Hf O Hf Hf O O Hf Hf Hf O O O O O O O O O Hf O O Hf Hf Hf Hf O O O O Hf O O O O O O O O Ga Ti Ti O O Ga O O Ti O O O O Ti O Ti O Ti O", "tags": "00010101100101010011101101110001011110000001000010010101011110101100010112121211111222221212111212222222112122211212121121221211112122121122211111111111111111111111111", "positions_angstrom": [[7.743, 0.365, 5.756], [9.655, 6.299, 8.374], [7.18, 1.645, 6.631], [7.78, 0.031, 14.067], [1.966, 5.513, 5.958], [2.584, 3.944, 9.859], [10.245, 7.582, 7.59], [2.271, 9.026, 10.491], [1.341, 1.914, 11.324], [6.762, 8.245, 5.561], [7.498, 1.3, 8.209], [9.608, 0.769, 10.393], [8.402, 5.485, 7.724], [3.815, 5.287, 14.513], [0.429, 5.288, 8.296], [7.402, 2.69, 12.964], [3.124, 0.401, 6.982], [3.268, 7.054, 7.72], [10.398, 7.197, 11.093], [4.35, 6.765, 11.399], [6.725, 9.29, 14.084], [9.973, 4.476, 6.004], [5.79, 7.974, 14.072], [4.498, 8.328, 15.096], [5.882, 6.712, 7.549], [10.366, 7.612, 14.014], [8.58, 10.377, 12.652], [7.282, 10.127, 10.315], [1.796, 0.036, 7.852], [5.55, 1.588, 6.431], [4.544, 6.226, 8.307], [0.744, 8.56, 10.814], [3.195, 3.532, 8.399], [9.354, 6.833, 9.886], [10.254, 3.584, 14.042], [7.051, 1.492, 14.022], [1.174, 6.658, 14.002], [1.057, 1.199, 8.747], [6.973, 10.341, 8.758], [4.412, 6.795, 5.422], [4.245, 4.676, 7.924], [9.366, 8.758, 5.57], [4.045, 2.17, 8.507], [5.317, 7.487, 12.575], [7.913, 9.271, 6.15], [8.308, 4.665, 6.327], [7.144, 5.593, 5.523], [2.264, 9.379, 8.898], [3.903, 5.31, 11.967], [2.872, 6.86, 6.142], [5.365, 10.351, 8.4], [4.914, 6.472, 9.884], [7.734, 9.245, 7.799], [2.829, 10.348, 11.267], [6.051, 6.814, 5.937], [10.385, 3.345, 10.105], [7.751, 3.126, 6.301], [8.248, 0.567, 11.224], [8.538, 9.363, 17.652], [9.222, 7.343, 15.193], [0.857, 5.884, 11.141], [1.903, 3.441, 7.387], [0.33, 9.044, 14.596], [0.908, 4.65, 6.864], [3.179, 7.827, 11.058], [2.648, 1.244, 12.056], [0.64, 10.018, 6.881], [0.274, 8.526, 6.39], [4.538, 0.976, 7.549], [0.307, 1.77, 10.049], [1.712, 7.989, 5.752], [7.498, 1.976, 11.502], [0.598, 5.684, 17.984], [2.132, 5.709, 21.757], [9.789, 2.167, 19.475], [10.105, 2.214, 21.55], [8.687, 7.391, 19.685], [2.133, 9.21, 21.76], [4.773, 2.06, 19.492], [4.878, 5.94, 19.423], [8.702, 0.422, 19.652], [9.689, 5.721, 19.428], [1.057, 3.962, 13.119], [3.598, 9.208, 23.157], [6.263, 0.465, 22.055], [7.378, 2.216, 21.758], [4.85, 5.714, 21.573], [6.263, 7.463, 22.056], [0.547, 2.298, 17.845], [4.893, 0.462, 23.53], [6.004, 7.546, 19.959], [7.709, 3.965, 23.574], [9.731, 8.981, 19.403], [5.777, 3.987, 19.833], [0.679, 3.869, 19.904], [7.375, 9.215, 21.76], [7.434, 4.12, 15.82], [3.598, 2.208, 23.157], [8.855, 2.214, 23.138], [10.147, 7.464, 23.505], [7.707, 0.466, 23.573], [10.104, 5.713, 21.55], [3.597, 5.708, 23.155], [4.85, 9.214, 21.574], [3.058, 5.308, 18.814], [2.051, 0.658, 18.236], [2.45, 7.458, 23.574], [0.773, 0.453, 19.795], [2.45, 3.959, 23.573], [4.894, 7.46, 23.53], [1.018, 0.459, 22.038], [2.84, 9.198, 17.822], [2.108, 7.237, 18.367], [1.018, 3.958, 22.035], [3.384, 7.552, 19.939], [2.45, 0.458, 23.578], [7.178, 3.824, 17.828], [8.855, 5.712, 23.138], [1.726, 4.008, 18.079], [3.082, 2.506, 18.495], [10.149, 3.96, 23.506], [0.743, 7.443, 19.935], [10.146, 0.463, 23.506], [4.894, 3.962, 23.531], [5.563, 9.829, 17.562], [4.851, 2.215, 21.574], [6.045, 2.11, 17.929], [2.59, 6.475, 16.371], [4.63, 9.046, 19.398], [0.469, 0.105, 16.8], [2.133, 2.207, 21.759], [4.727, 6.285, 16.152], [1.018, 7.46, 22.035], [8.854, 9.213, 23.138], [7.252, 0.363, 18.177], [7.377, 5.714, 21.758], [2.02, 3.765, 16.016], [8.597, 3.871, 19.393], [7.708, 7.463, 23.572], [6.263, 3.964, 22.056], [10.103, 9.213, 21.55], [3.575, 0.351, 19.595], [6.074, 0.39, 19.897], [6.416, 6.732, 14.983], [9.997, 4.801, 15.102], [3.987, 2.78, 14.519], [9.678, 7.439, 12.535], [3.179, 0.738, 16.279], [9.837, 1.49, 16.3], [2.532, 2.007, 15.094], [2.052, 5.424, 14.992], [0.32, 8.281, 17.678], [6.215, 3.782, 12.956], [4.115, 9.588, 16.435], [4.572, 7.389, 17.797], [2.294, 0.978, 13.6], [8.416, 5.626, 15.78], [8.7, 0.088, 15.394], [8.517, 1.98, 17.526], [5.579, 5.09, 17.524], [8.437, 5.643, 17.563], [1.247, 4.14, 11.075], [0.186, 2.242, 14.877], [4.412, 3.836, 13.021], [3.782, 2.417, 11.972], [9.963, 9.099, 16.284], [8.873, 3.335, 13.226]]}, "structure_after_r2SCAN": {"cell_angstrom": [10.5, 10.5, 29.0], "elements": "O Si Si Si O O O Si O O O O O O O Si O O Si Si O O Si O O Si O O Si O Si O Si O Si O O O Si O O O O O Si Si O O O Si O O O O Si O O Si O O O O O Si O Si O Si Si Si O O O O Hf O O O Hf Hf O Hf O Hf Hf O O Hf O O O O Hf O O O O Hf Hf O O O Hf O O Hf O O O O Hf O Hf Hf O O Hf Hf Hf O O O O O O O O O Hf O O Hf Hf Hf Hf O O O O Hf O O O O O O O O Ga Ti Ti O O Ga O O Ti O O O O Ti O Ti O Ti O", "tags": "00010101100101010011101101110001011110000001000010010101011110101100010112121211111222221212111212222222112122211212121121221211112122121122211111111111111111111111111", "positions_angstrom": [[7.743, 0.365, 5.756], [9.655, 6.299, 8.374], [7.18, 1.645, 6.631], [7.601, -0.1, 13.977], [1.966, 5.513, 5.958], [2.558, 3.909, 9.849], [10.245, 7.582, 7.59], [2.24, 8.946, 10.466], [1.327, 1.84, 11.291], [6.762, 8.245, 5.561], [7.498, 1.3, 8.209], [9.597, 0.709, 10.395], [8.402, 5.485, 7.724], [3.65, 5.079, 14.374], [0.429, 5.288, 8.296], [7.303, 2.588, 12.885], [3.124, 0.401, 6.982], [3.268, 7.054, 7.72], [10.353, 7.143, 11.061], [4.268, 6.639, 11.35], [6.548, 9.163, 13.982], [9.973, 4.476, 6.004], [5.66, 7.812, 13.998], [4.318, 8.115, 14.948], [5.882, 6.712, 7.549], [10.198, 7.456, 13.926], [8.499, 10.278, 12.624], [7.274, 10.051, 10.292], [1.796, 0.036, 7.852], [5.55, 1.588, 6.431], [4.544, 6.226, 8.307], [0.707, 8.501, 10.796], [3.195, 3.532, 8.399], [9.309, 6.81, 9.862], [10.15, 3.394, 13.992], [6.898, 1.371, 13.902], [1.004, 6.506, 13.909], [1.057, 1.199, 8.747], [6.973, 10.341, 8.758], [4.412, 6.795, 5.422], [4.245, 4.676, 7.924], [9.366, 8.758, 5.57], [4.045, 2.17, 8.507], [5.241, 7.331, 12.498], [7.913, 9.271, 6.15], [8.308, 4.665, 6.327], [7.144, 5.593, 5.523], [2.264, 9.379, 8.898], [3.791, 5.183, 11.885], [2.872, 6.86, 6.142], [5.365, 10.351, 8.4], [4.915, 6.413, 9.872], [7.734, 9.245, 7.799], [2.837, 10.24, 11.249], [6.051, 6.814, 5.937], [10.358, 3.301, 10.109], [7.751, 3.126, 6.301], [8.225, 0.492, 11.203], [8.273, 9.026, 17.494], [9.049, 7.123, 15.072], [0.807, 5.826, 11.126], [1.903, 3.441, 7.387], [0.114, 8.892, 14.505], [0.908, 4.65, 6.864], [3.105, 7.703, 10.994], [2.622, 1.14, 12.004], [0.64, 10.018, 6.881], [0.274, 8.526, 6.39], [4.538, 0.976, 7.549], [0.277, 1.727, 10.042], [1.712, 7.989, 5.752], [7.446, 1.894, 11.419], [0.364, 5.383, 17.8], [1.882, 5.376, 21.574], [9.558, 1.872, 19.296], [9.855, 1.881, 21.367], [8.45, 7.088, 19.541], [1.883, 8.877, 21.577], [4.557, 1.742, 19.311], [4.65, 5.623, 19.25], [8.473, 0.125, 19.459], [9.465, 5.431, 19.264], [0.977, 3.835, 13.115], [3.348, 8.876, 22.974], [6.013, 0.133, 21.872], [7.128, 1.884, 21.575], [4.6, 5.382, 21.39], [6.013, 7.131, 21.873], [0.342, 2.022, 17.666], [4.643, 0.13, 23.347], [5.773, 7.217, 19.785], [7.459, 3.633, 23.391], [9.478, 8.676, 19.252], [5.545, 3.665, 19.65], [0.449, 3.56, 19.728], [7.125, 8.882, 21.577], [7.29, 3.876, 15.656], [3.348, 1.875, 22.974], [8.605, 1.881, 22.955], [9.898, 7.131, 23.322], [7.457, 0.134, 23.39], [9.854, 5.38, 21.367], [3.347, 5.376, 22.972], [4.6, 8.881, 21.391], [2.834, 5.044, 18.623], [1.831, 0.368, 18.095], [2.2, 7.125, 23.39], [0.541, 0.148, 19.629], [2.2, 3.626, 23.39], [4.644, 7.127, 23.347], [0.769, 0.126, 21.855], [2.604, 8.908, 17.617], [1.867, 6.957, 18.194], [0.768, 3.626, 21.852], [3.142, 7.269, 19.753], [2.2, 0.126, 23.395], [6.962, 3.53, 17.652], [8.605, 5.38, 22.955], [1.51, 3.732, 17.932], [2.853, 2.221, 18.372], [9.899, 3.628, 23.323], [0.493, 7.109, 19.759], [9.896, 0.131, 23.323], [4.644, 3.63, 23.348], [5.344, 9.556, 17.38], [4.601, 1.883, 21.391], [5.826, 1.821, 17.737], [2.415, 6.238, 16.221], [4.424, 8.73, 19.219], [0.226, -0.18, 16.719], [1.883, 1.875, 21.576], [4.562, 6.056, 16.011], [0.768, 7.127, 21.852], [8.604, 8.88, 22.955], [7.035, 0.082, 17.979], [7.127, 5.381, 21.575], [1.891, 3.55, 15.878], [8.367, 3.576, 19.221], [7.458, 7.13, 23.389], [6.013, 3.632, 21.873], [9.854, 8.881, 21.367], [3.359, 0.033, 19.413], [5.858, 0.076, 19.705], [6.271, 6.559, 14.896], [9.895, 4.596, 15.068], [3.97, 2.604, 14.46], [9.535, 7.344, 12.443], [3.013, 0.517, 16.174], [9.675, 1.242, 16.164], [2.49, 1.856, 15.02], [1.87, 5.21, 14.836], [0.079, 7.995, 17.536], [6.145, 3.712, 12.87], [3.883, 9.342, 16.278], [4.389, 7.119, 17.646], [2.223, 0.858, 13.528], [8.251, 5.389, 15.668], [8.466, -0.096, 15.336], [8.315, 1.721, 17.377], [5.362, 4.796, 17.343], [8.198, 5.397, 17.436], [1.227, 4.093, 11.067], [0.032, 2.01, 14.754], [4.343, 3.718, 12.967], [3.763, 2.295, 11.912], [9.703, 8.839, 16.181], [8.778, 3.218, 13.149]]}, "run_times": ["melt and quench of 2 cells with the learned potential PET-MAD, 64 runs (167 atoms): 2,525 to 5,817 s each on 4 vCPUs (AMD EPYC, Intel Xeon).", "r²SCAN relaxation, 128 runs (167 atoms): 104 to 1,191 s each on 16 vCPUs (AMD EPYC, Intel Xeon).", "HSE06 single point, 4 runs (167 atoms): 773 to 1,158 s each on 16 vCPUs (Intel Xeon)."]}